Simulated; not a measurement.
{"material": "amorphous Ta₆₁Ge₃₉ oxide", "nominal_atomic_percent": {"Ge": 11.8, "O": 69.74, "Ta": 18.46}, "how_its_cells_were_made": "The learned potential PET-MAD-S 1.6 cooled 6 melts of about 98 atoms (starting temperature 4000 to 4300 K) at 89 to 95 K/ps, with its pressure corrected to DFT's, to 45% of their starting temperature, and then to 300 K in a few ps. VASP, in r²SCAN+rVV10 without spin, then relaxed each glass's atoms and volume at 0 K. Springs kept the hot anions from pairing. So fast a quench leaves more disorder than a real glass has, and the composition may really crystallise or unmix.", "cell": "Number 3 of 6. One cell's values scatter about the glass's.", "atoms_in_the_cell": {"Ge": 12, "O": 69, "Ta": 18}, "structure": {"method": "A learned potential's quench, last relaxed in r²SCAN+rVV10 by our DFT code.", "cubic_cell_side_angstrom": 11.403, "positions_angstrom": {"Ge": [[2.23, 1.62, 2.66], [6.58, 8.44, 0.79], [3.92, 9.21, 0.17], [10.51, 9.87, 6.48], [8.54, 3.76, 3.72], [8.07, 9.24, 4.99], [2.9, 8.32, 4.7], [5.31, 4.55, 5.92], [7.45, 0.44, 8.91], [6.05, 9.01, 9.13], [3.24, 10.69, 8.84], [5.99, 7.75, 6.73]], "O": [[1.75, 9.11, 3.68], [6.62, 5.27, 11.13], [6.5, 1.37, 10.05], [7.94, 5.73, 7.43], [6.84, 0.45, 7.28], [10.28, 8.43, 0.04], [5.31, 9.6, 1.15], [8.44, 3.27, 11.4], [1.95, 4.62, 5.17], [0.39, 10.68, 2.08], [0.07, 8.56, 6.98], [4.75, 4.39, 4.29], [0.14, 7.01, 9.11], [2.68, 6.41, 8.58], [8.66, 8.17, 3.76], [3.85, 7.48, 0.16], [0.36, 2.43, 6.58], [3.04, 1.9, 5.83], [6.62, 3.43, 6.27], [8.12, 9.15, 1.14], [5.41, 0.86, 5.09], [5.27, 5.83, 8.81], [6.62, 7.01, 1.76], [11.05, 8.32, 2.37], [8.78, 1.98, 6.55], [11.02, 2.06, 0.47], [7.1, 7.79, 8.16], [2.87, 3.18, 2.92], [4.9, 8.72, 7.77], [3.94, 11.26, 7.4], [2.45, 7.73, 6.28], [4.47, 9.9, 9.98], [2.52, 0.49, 9.83], [7.8, 2.22, 4.01], [4.76, 3.51, 9.89], [1.79, 10.94, 5.68], [2.13, 1.37, 0.94], [4.06, 9.6, 5.04], [4.0, 4.21, 7.02], [9.03, 1.08, 9.11], [8.89, 9.22, 6.53], [2.12, 9.33, 8.81], [8.89, 6.43, 9.97], [6.48, 8.68, 5.37], [9.92, 3.66, 8.07], [7.9, 10.97, 4.66], [7.34, 4.01, 9.02], [7.33, 4.78, 2.98], [6.35, 7.89, 10.5], [1.13, 7.34, 0.28], [0.16, 10.67, 10.9], [9.87, 3.66, 2.61], [0.24, 1.78, 9.35], [3.39, 6.85, 3.92], [10.74, 11.33, 7.36], [1.72, 5.49, 2.23], [9.08, 4.45, 5.24], [3.05, 0.28, 3.51], [2.14, 3.62, 8.37], [2.69, 4.9, 10.76], [5.94, 3.26, 1.05], [7.25, 10.21, 9.47], [2.4, 9.77, 0.65], [5.58, 6.27, 5.98], [0.74, 1.35, 3.59], [10.66, 10.31, 4.78], [9.49, 6.19, 1.24], [11.1, 4.85, 11.11], [4.23, 5.41, 1.8]], "Ta": [[10.42, 1.74, 7.91], [3.01, 4.96, 3.61], [10.59, 6.66, 10.66], [0.96, 0.93, 10.89], [1.55, 7.8, 7.93], [7.13, 5.99, 9.22], [6.47, 3.15, 10.62], [0.88, 10.86, 4.01], [3.6, 4.75, 8.96], [6.1, 5.12, 1.59], [10.06, 3.61, 0.72], [7.24, 1.11, 5.49], [8.45, 4.0, 6.98], [2.59, 6.13, 0.68], [9.31, 7.87, 1.97], [0.52, 9.29, 0.87], [2.02, 3.24, 6.51], [3.7, 0.03, 5.44]]}}, "density": {"method": "The volume that VASP's r²SCAN+rVV10 gave after the learned potential's quench.", "known_error": "It was 4% from the measured density (root mean square) in 45 oxide glasses and dense films.", "g_per_cm3": 5.86}, "thermal_conductivity": {"method": "Calculated by the harmonic theory of Allen and Feldman, in r²SCAN+rVV10 without spin, by our plane-wave PAW DFT code. That relaxed the cell's atoms again at its volume, to 0.003 eV/Å, and found its force constants by perturbation theory, at 500 eV and Γ. They were interpolated to 4×4×4 wavevectors, with the long-ranged forces of the Born charges. A mode's diffusivity sums its couplings to the others by the heat flux, and we gave that sum's delta function a Gaussian's standard deviation of 1.1 meV, which is four spacings of the lower half of the modes. The modes have Bose–Einstein statistics, and the structure is frozen at every temperature. Anharmonicity, the long free paths of sound waves, any electrons' heat and a film's interfaces are left out.", "known_error": "It usually reads low, and it failed its check on films. For about 55 bulk oxide glasses at room temperature, it gave a median 0.8 of the measured value, and 0.65 to 1.1 for eight in ten. About a quarter of those were measured as diffusivities, which we multiplied by our own heat capacities. For 19 oxide and nitride films the median was 0.8 too, but that range was 0.5 to 1.6, and it predicted the changes between one laboratory's films no better than assuming none. In–Zn and In–Ga–Zn oxides read 0.45 to 0.75, and no oxide of Hf or Zr could be checked. Other temperatures are nearly unchecked, and the cold values can be much lower still, as Si₃N₄'s was at 100 K.", "cautions": ["Some of these results are doubtful; see the notes after them."], "at_300_k_w_per_m_k": 0.582, "along_x_y_and_z_at_300_k_w_per_m_k": [0.6, 0.559, 0.588], "by_temperature_w_per_m_k": {"100 K": 0.327, "150 K": 0.427, "200 K": 0.495, "250 K": 0.545, "300 K": 0.582, "400 K": 0.633, "500 K": 0.663, "600 K": 0.682}, "notes_on_the_results": {"cautions": ["In this cell, some interpolated modes away from Γ are imaginary, and are left out."]}}, "dielectric_response": {"method": "Perturbation theory in r²SCAN+rVV10 by our DFT code, on a shifted 2×2×2 mesh, with the ions' part from the harmonic modes at Γ. One soft mode can dominate that part in a cell.", "known_error": "These weren't themselves checked against measurements. In 356 oxide cells both constants were a median 2% above those of a method in VASP, whose static constant erred by about 25% against measured oxides. That one was 1.6 to 1.8 times too high for five of nine films with much La or Zr, and only 0.4 to 0.6 of the four highest measured constants, those of Nb₂O₅, SrTa₂O₆, LaLuO₃ and a bismuth borate.", "electronic_dielectric_constant": 3.51, "static_dielectric_constant": 12.9, "mean_born_charges_e": {"Ge": 3.77, "O": -2.19, "Ta": 5.88}}, "run_times": ["r²SCAN+rVV10 relaxation, perturbation theory with a field and Allen–Feldman sums in our DFT code (99 atoms): 616 s on 16 vCPUs (AMD EPYC)."]}